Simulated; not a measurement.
{"formula": "ZrMn2", "space_group": "P6_3/mmc", "property": "shifts of the vibrations at Γ with pressure", "method": {"name": "harmonic modes at Γ, from force constants by displacements in r²SCAN, in cells with 2% less and more volume, with the shape and atoms relaxed, in the same magnetic order", "program": "The DFT code, with our own scripts for the modes and their slopes", "known_error": "In our only test on a metal, Sb, the slope was nearly twice the measured one, while in 14 insulators without moments, half of 62 measured slopes, all under 10 cm⁻¹ per GPa, were met within 0.4."}, "notes": ["A Grüneisen parameter is −d ln ν/d ln V, and a slope is that times the frequency over the bulk modulus, both at zero pressure and 0 K.", "In our tests, two codes' Grüneisen parameters differed by up to 0.15 for lines above 170 cm⁻¹, and mostly by up to 0.4 for those from 90 to 150, and none under 90 was compared. For a line near 90 cm⁻¹ that pressure softens fast, they were −5.9 and −4.4.", "In our tests on 20 non-magnetic metals in r²SCAN, 1.5 times the k-points along each axis changed the highest line's Grüneisen parameter by 3% or less in 18, and by 10 and 14% in the other two.", "The magnetic order lowers the symmetry, and so splits some lines. Their means are given.", "The k-points can move a metal's low modes far: in our tests a denser mesh raised one by half in one metal, and made a large imaginary one real in another.", "The remaining notes are on the crystal's structure and ground state.", "A non-collinear magnetic order, of which none was calculated, may be lower.", "r²SCAN can give a metal moments that are too large, or that the real one lacks, and can choose the wrong order.", "r²SCAN's large moments on Mn made several metals' volumes over 5% too large in our tests."], "caution": "Some of these results are doubtful; see the notes after them.", "structure": {"cell": {"a": 5.241, "c": 8.384}, "sites": [["Zr", "4f", "1/3", "2/3", 0.069], ["Mn", "2a", 0, 0, 0], ["Mn", "6h", 0.8294, 0.6588, 0.25]], "relaxed_in": "r²SCAN", "starting_structure": "a calculated one from the Materials Project"}, "values": {"highest_mode_slope_cm-1_per_GPa": 4.7, "highest_mode_gruneisen_parameter": 1.29, "least_gruneisen_parameter_of_modes_from_50_cm-1": 0.7, "modes": [{"frequency_cm-1": 117, "symmetry": "E2u", "allowed_in": "neither Raman nor infrared", "gruneisen_parameter": 0.7, "slope_cm-1_per_GPa": 1.0, "kinetic_energy_and_motion": "Zr 84%, Mn 16%"}, {"frequency_cm-1": 123, "symmetry": "E2g", "allowed_in": "Raman", "gruneisen_parameter": 1.0, "slope_cm-1_per_GPa": 1.5, "kinetic_energy_and_motion": "Mn 84%, Zr 16%"}, {"frequency_cm-1": 146, "symmetry": "E2u", "allowed_in": "neither Raman nor infrared", "gruneisen_parameter": 1.4, "slope_cm-1_per_GPa": 2.5, "kinetic_energy_and_motion": "Mn 100%"}, {"frequency_cm-1": 149, "symmetry": "B1g", "allowed_in": "neither Raman nor infrared", "gruneisen_parameter": 0.9, "slope_cm-1_per_GPa": 1.6, "kinetic_energy_and_motion": "Zr 100%"}, {"frequency_cm-1": 163, "symmetry": "B2u", "allowed_in": "neither Raman nor infrared", "gruneisen_parameter": 1.1, "slope_cm-1_per_GPa": 2.1, "kinetic_energy_and_motion": "Zr 97%"}, {"frequency_cm-1": 165, "symmetry": "E1g", "allowed_in": "Raman", "gruneisen_parameter": 1.1, "slope_cm-1_per_GPa": 2.3, "kinetic_energy_and_motion": "Mn 87%"}, {"frequency_cm-1": 166, "symmetry": "E1u", "allowed_in": "infrared", "gruneisen_parameter": 1.2, "slope_cm-1_per_GPa": 2.4, "kinetic_energy_and_motion": "Mn 56%, Zr 44%"}, {"frequency_cm-1": 170, "symmetry": "A2u", "allowed_in": "infrared", "gruneisen_parameter": 1.1, "slope_cm-1_per_GPa": 2.2, "kinetic_energy_and_motion": "Zr 52%, Mn 48%"}, {"frequency_cm-1": 172, "symmetry": "B1g", "allowed_in": "neither Raman nor infrared", "gruneisen_parameter": 1.29, "slope_cm-1_per_GPa": 2.6, "kinetic_energy_and_motion": "Mn 100%"}, {"frequency_cm-1": 172, "symmetry": "A2g", "allowed_in": "neither Raman nor infrared", "gruneisen_parameter": 1.36, "slope_cm-1_per_GPa": 2.8, "kinetic_energy_and_motion": "Mn 100%"}, {"frequency_cm-1": 173, "symmetry": "B1u", "allowed_in": "neither Raman nor infrared", "gruneisen_parameter": 1.51, "slope_cm-1_per_GPa": 3.1, "kinetic_energy_and_motion": "Mn 100%"}, {"frequency_cm-1": 181, "symmetry": "E2g", "allowed_in": "Raman", "gruneisen_parameter": 1.31, "slope_cm-1_per_GPa": 2.8, "kinetic_energy_and_motion": "Zr 78%, Mn 22%"}, {"frequency_cm-1": 183, "symmetry": "E1g", "allowed_in": "Raman", "gruneisen_parameter": 1.43, "slope_cm-1_per_GPa": 3.1, "kinetic_energy_and_motion": "Zr 87%"}, {"frequency_cm-1": 189, "symmetry": "A1g", "allowed_in": "Raman", "gruneisen_parameter": 1.03, "slope_cm-1_per_GPa": 2.3, "kinetic_energy_and_motion": "Zr 100%"}, {"frequency_cm-1": 203, "symmetry": "E1u", "allowed_in": "infrared", "gruneisen_parameter": 1.35, "slope_cm-1_per_GPa": 3.2, "kinetic_energy_and_motion": "Mn 93%"}, {"frequency_cm-1": 204, "symmetry": "B2u", "allowed_in": "neither Raman nor infrared", "gruneisen_parameter": 0.87, "slope_cm-1_per_GPa": 2.1, "kinetic_energy_and_motion": "Mn 98%"}, {"frequency_cm-1": 215, "symmetry": "E2u", "allowed_in": "neither Raman nor infrared", "gruneisen_parameter": 1.36, "slope_cm-1_per_GPa": 3.5, "kinetic_energy_and_motion": "Mn 84%, Zr 16%"}, {"frequency_cm-1": 240, "symmetry": "A2u", "allowed_in": "infrared", "gruneisen_parameter": 1.14, "slope_cm-1_per_GPa": 3.2, "kinetic_energy_and_motion": "Mn 98%"}, {"frequency_cm-1": 242, "symmetry": "E2g", "allowed_in": "Raman", "gruneisen_parameter": 1.41, "slope_cm-1_per_GPa": 4.0, "kinetic_energy_and_motion": "Mn 93%"}, {"frequency_cm-1": 246, "symmetry": "E1u", "allowed_in": "infrared", "gruneisen_parameter": 1.37, "slope_cm-1_per_GPa": 4.0, "kinetic_energy_and_motion": "Mn 96%"}, {"frequency_cm-1": 301, "symmetry": "A1g", "allowed_in": "Raman", "gruneisen_parameter": 1.21, "slope_cm-1_per_GPa": 4.3, "kinetic_energy_and_motion": "Mn 100%"}, {"frequency_cm-1": 307, "symmetry": "B2u", "allowed_in": "neither Raman nor infrared", "gruneisen_parameter": 1.29, "slope_cm-1_per_GPa": 4.7, "kinetic_energy_and_motion": "Mn 99%"}], "bulk_modulus_GPa": 84, "percent_change_of_axes_for_1_percent_of_volume": {"a": 0.33, "c": 0.33}}, "measured": ["Measured: bulk modulus 150 GPa (powder, high-pressure X-ray diffraction)."], "ground_state": {"method": "r²SCAN", "program": "dft", "energy_above_hull_meV_per_atom": 0, "magnetic_order": "antiferromagnetic"}, "notes_on_the_results": {"notes": ["If it's really a metal, free electrons largely hide the infrared lines.", "A separate calculation of its harmonic spectrum, by frozen waves, found no imaginary mode at its own wavevectors.", "The remaining notes are on the crystal's structure and ground state.", "In its magnetic order, a distortion strains the crystal by up to 1.3% and shifts atoms by up to 0.08 Å, which is averaged out in the structure that is given."]}, "run_times": {"this_property": ["r²SCAN relaxation in a fixed cell, 6 runs (24 atoms, 224 k-points, spin-polarised): from 38 s (2 steps) to 85 s (4 steps) on 16 vCPUs (AMD EPYC), summing to 5.7 min.", "r²SCAN finite-difference Γ-point phonons with their ground state, 3 runs (24 atoms, 224 k-points, spin-polarised): 1.7 to 2.0 h each on 16 vCPUs (AMD EPYC), summing to 5.6 h.", "Together these used 92 vCPU-hours."]}}